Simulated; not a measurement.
{"defect": "a dangling bond on Ga, backed by three As", "passivant": "OH", "place": "0.9 Å into the GaAs from interface 2, the lower (110) face of GaAs under HfO₂", "stack": "HfO₂ on GaAs(110)", "series": ["one dangling bond's passivants (at H104, a dangling bond on Ga, backed by three As) in a stack of HfO₂ on GaAs(110), by the passivant", "OH on the dangling bonds in a stack of HfO₂ on GaAs(110)"], "model": "The clean cell has 217 atoms and is 11.3 × 12.0 Å in the plane. It repeats 16 Å of GaAs and 11 Å of amorphous HfO₂, with no vacuum. The cell is a periodic stack of 16 Å of GaAs(110), at its own r²SCAN lattice in the plane, and 11 Å of amorphous HfO₂, of about 9.7 g/cm³. The channel's two faces have 10 As–Hf, 10 Ga–O, 2 Ga–H and 2 As–H bonds. The film has just enough oxygen to close every shell. The learned potentials NEP89 and PET-MAD melted the film and cooled it over about 160 ps, with restraints that kept the faces' chosen bonds, the layers and a small dipole, and kept it from crystallising. It was chosen from several such quenches for a clean gap and a weak field in the channel, in r²SCAN. r²SCAN made and undid 12 defects in it, to let it settle, and relaxed its atoms and its period. A real interface has many local structures, and this is only one model. Its faces' As was allowed to bond to the film's metal but not to O, which sets a large dipole. One As atom there is threefold. In HSE06 the film's bands, and probably its defects' levels with them, lie 1.1 eV lower against the channel than on a cation-terminated (001) face, and the barrier for electrons is 1.0 eV in place of 2.1.", "method": "Plane-wave PAW DFT in our DFT code, with waves that fade out about a cutoff of 510 eV and end at 561, the one k-point (¼, ¼, ¼) and 0.01 eV of Gaussian smearing. The meta-GGA r²SCAN and the screened hybrid HSE06 each relaxed all the atoms, at a fixed lattice. The learned potential PET-MAD, which knows no charge, relaxed 10 starts of the bare defect and 52 with the passivant, and proposed their forms. Rough neutral single points, and then the relaxed states' orbitals, suggested which charges could be stable with the Fermi level between about -1.6 and 2.4 eV on HSE06's scale below. No charge past ±4 was tried, nor past ±2 in a cell that differs from the clean one only by an O atom or an added H. r²SCAN relaxed the likeliest forms, and any that were built by rule, with the charge +1, 0 or −1 when bare and 0 with the passivant. In each charge that the passivated one held, it also relaxed any new form among the lowest two that another learned potential found from those forms and 32 or more distortions. For the passivated defect that search had two rounds, whose starts and forms are counted together, repeats included. The second had more and other distortions, and handed up to twice as many forms to r²SCAN. HSE06 relaxed the lowest of them, and further starts. Each charge's lowest state was then solved again with a free spin and a search for lower electronic states. A charge counts only if it stays at the defect, and its periodic images are removed by this study's own solution of Komsa and Pasquarello's model for layered dielectrics. The single points are only of the charges that HSE06 holds. So small a cell can't show a shallow level. A layer's band edges are calculated apart, in the same functional on a k-mesh, and lined up by the potential at its inner atoms. They are the bulk material's, and lack a thin layer's confinement, though a monolayer's are those of the lone sheet. A crystal's have r²SCAN's shift from spin–orbit coupling, which nothing else has, and a glass's lie in the tails of its bands. No energy has vibrations or temperature.", "known_errors": "Against 10 measured activation energies of H₂'s reaction with dangling bonds and of the H's loss, with zero-point terms, HSE06 was 0.35 eV off on average (16% of their size). That missed our marks, but beat predicting no change between like cases. The others' mean misses were: HISS 0.36 eV (17%), r²SCAN 0.39 eV (18%). At the Si and Ge of a channel, its barriers counted from H₂ in the gas were on average 0.33 eV too low (21%), and its energies to free an H atom 0.48 eV too high (18%). Some of the measured barriers count from H₂ dissolved in the oxide, which could move that first error by 0.1 eV (6%) either way. Those are all in Si, SiGe, SiC or SiO₂, and no other material's, passivant's or step's energy was checked. r²SCAN's anharmonic X–H stretches were on average 2.6% from 12 measured ones, some of them on free surfaces. That failed our check, as it did no better between like cases than predicting no change. Against 10 measured levels of dangling bonds at Si and SiC under SiO₂, HSE06 was 0.58 eV off on average (28% of the gap). That failed our check, as it did no better between like cases than predicting no change. On Si its +1/0 levels were on average 0.31 eV too low (28%), and its 0/−1 levels 0.13 eV too high (12%). On SiC those of a C adatom over a second-layer C, which may not be the measured centre, were 2.01 eV too high (62%). Against 46 measured levels of main-group defects in bulk crystals, placed in the middle of such stacks' channels, HSE06 gave a value for 43, and was 0.13 eV off on average (7% of the gap). That missed our marks, but beat predicting no change between like cases. Against 24 measured levels of transition metals placed likewise, HSE06 was 0.18 eV off on average (13% of the gap). That passed our check. Against 9 measured levels in insulators, which are less surely assigned, HSE06 gave a value for 7, and was 0.54 eV off on average (8% of the insulator's calculated gap), mostly too low. That missed our marks, but beat predicting no change between like cases. Against 36 measured valence offsets at insulators, HSE06 was 0.73 eV off on average (36% of their size), mostly too low. That missed our marks, but beat predicting no change between like cases. HSE06's isotropic hyperfine couplings were a median of 22% from 9 measured ones. That missed our marks, but beat predicting no change between like cases. This stack's HSE06 barrier for holes from GaAs into amorphous HfO₂, as a mean over its interfaces, is 0.92 eV (38%) over the median of 3 laboratories' measurements, which span 0.8 eV. This stack's HSE06 barrier for electrons from the valence edge of GaAs into amorphous HfO₂, as a mean over its interfaces, is 1.04 eV (32%) under one laboratory's measurement. A 4×4 k-mesh moved r²SCAN's formation energies of seven defects by up to 0.03 eV (about 1%) in a stack on Si that is 12 Å wide, and a Si vacancy's by 0.18 eV (about 5%) in one of 11 Å. The search for forms had one round unless the method says two, and it can miss a lower one, above all in a glass. After one round, a harder search put some charge over 0.1 eV lower in r²SCAN in 18 of 70 random defects, by 0.55 eV on average (19% of those formation energies) and up to 1.3. After two, a third round did so in 8 of 50 others, by 0.47 eV on average (23% of those formation energies) and up to 1.0. A state with fewer than two unpaired electrons had our DFT code's light search for lower electronic states, and its standard one lowered none of 180 such states. In 139 defects, VASP's r²SCAN levels on the same structures differed by 0.02 eV on average (0.8% of the first layer's HSE06 gap). In 73 cases drawn at random, a wider search from another seed found a passivated form over 0.1 eV lower in r²SCAN for 21, by up to 3.44 eV (74% of its binding energy). In 69 cases, VASP's r²SCAN binding energy on the same structures differed by 0.03 eV on average (0.5%).", "notes": ["The stack was built round an H atom at this site, so a larger passivant may have less room than one that was there as the insulator grew.", "In each charge the search preferred forms in which the passivant stays as a cap on that atom. One with other bonds can be lower.", "In HSE06 the passivant isn't only a cap, as it also bonds to other atoms: in charge 0, Hf184. Such a charge's energies aren't those of one bond.", "With the passivant: No other charge was run, as no form had an orbital at the defect that could take one in that range. This cell can't show a shallow level."], "conventions": "Edges, levels and orbitals count from each functional's own valence edge of GaAs, where that layer comes nearest to the bare defect. A built-in field makes that edge vary with depth, which moves any energy that changes the charge. A binding energy is what it takes to remove the passivant, and a reaction energy is negative where passivation gives energy off. An energy at an edge or at mid-gap has the Fermi level there in GaAs, and each defect in its lowest held charge. Atoms keep their numbers in the clean stack, added ones follow those, and z runs across the layers. Each near atom is at its periodic image nearest the defect, so a bond may cross the cell's edge. An IAO charge is an atom's charge in our DFT code's intrinsic atomic orbitals.", "band_edges_eV": {"HSE06": {"GaAs": {"valence": 0.0, "conduction": 1.25}, "amorphous HfO₂": {"valence": -3.11, "conduction": 2.45}}, "HISS": {"GaAs": {"valence": 0.0, "conduction": 1.62}, "amorphous HfO₂": {"valence": -3.54, "conduction": 2.82}}, "TASK": {"GaAs": {"valence": 0.0, "conduction": 1.56}, "amorphous HfO₂": {"valence": -2.75, "conduction": 2.57}}, "r²SCAN": {"GaAs": {"valence": 0.0, "conduction": 0.85}, "amorphous HfO₂": {"valence": -2.57, "conduction": 1.87}}, "G₀W₀ from HSE06, in the bulk crystal, on HSE06's scale, with no like correction to the defect's levels": {"known_error": "G₀W₀'s edges aren't shown to be better than the hybrids'. It has no vertex terms or vibrations, its gap of Si is 1.41 eV, or 26% over the 1.12 measured at room temperature, and a start from r²SCAN made seven crystals' gaps 6 to 15% narrower.", "GaAs": {"valence": -0.58, "conduction": 0.91}}}, "binding_energy_eV": {"against a free OH radical": {"with both in charge 0": {"HSE06": 4.38, "HISS": 4.55, "r²SCAN": 4.55}, "at the valence edge": {"HSE06": 3.26, "HISS": 3.23, "r²SCAN": 3.74}, "at mid-gap": {"HSE06": 3.89, "HISS": 4.04, "r²SCAN": 4.16}, "at the conduction edge": {"HSE06": 4.27, "HISS": 4.33, "r²SCAN": 4.55}}}, "reaction_energy_at_mid-gap_eV": {"exchanging atoms with O₂ molecules and H₂ molecules": {"HSE06": -3.5, "HISS": -3.81, "r²SCAN": -3.71}, "from H₂O, giving off 1/2 H₂": {"HSE06": -0.88, "HISS": -1.05, "r²SCAN": -1.23}}, "effect on the gap of GaAs": {"bare, it has a deep level in the gap; with the passivant, it is neutral across the gap": ["HSE06", "HISS", "r²SCAN"]}, "lowest_held_charges_as_the_Fermi_level_rises_through_that_gap": {"bare": {"HSE06": ["+1", "0", "−1"], "HISS": ["+1", "0", "−1"], "TASK": ["+1", "0", "−1"], "r²SCAN": ["+1", "0"]}, "passivated": {"HSE06": ["0"], "HISS": ["0"], "r²SCAN": ["0"]}}, "charge_transition_levels_eV": {"bare": {"+1/0": {"HSE06": 1.12, "HISS": 1.32, "TASK": 0.96, "r²SCAN": 0.81}, "0/−1": {"HSE06": 1.14, "HISS": 1.41, "TASK": 1.18, "r²SCAN": 0.9}}, "passivated": "No deep level was found."}, "agreement_of_the_functionals": {"spread_of_the_binding_energy_at_mid-gap": "0.27 eV, or 7% of HSE06's binding energy", "all_give_the_reaction_with_the_elements_one_sign": true, "all_give_one_effect_on_the_gap": true}, "bare_at_mid-gap_in_HSE06": [{"charge": "+1", "net_spin_moment_mu_B": 0, "atoms": [{"atom": "Ga2", "bonds_angstrom": {"As1": 2.415, "As3": 2.427, "As14": 2.431}, "bond_angles_degrees": [114.7, 118.1, 122.4], "iao_charge": 0.27, "iao_charge_in_the_clean_stack": 0.1}], "largest_move_of_a_host_atom_angstrom": {"within 5 Å": 0.53, "beyond": 0.07}, "localised_orbitals": [{"eV": 1.67, "spin": "both", "filling": 0.0, "share_on_the_near_atoms": 0.68, "largest_shares": {"Ga2": 0.34}}], "included_correction_for_periodic_images_eV": 0.06}], "passivated_in_HSE06": [{"charge": "0", "net_spin_moment_mu_B": 0, "atoms": [{"atom": "O218", "bonds_angstrom": {"H219": 0.964, "Ga2": 1.902, "Hf184": 2.313}, "bond_angles_degrees": [109.2, 109.8, 141.0], "iao_charge": -0.75}, {"atom": "H219", "bonds_angstrom": {"O218": 0.964}, "iao_charge": 0.37}, {"atom": "Ga2", "bonds_angstrom": {"O218": 1.902, "As14": 2.477, "As1": 2.485, "As3": 2.491}, "bond_angles_degrees": [100.4, 105.6, 109.3, 109.6, 115.7, 116.7], "iao_charge": 0.39, "iao_charge_in_the_clean_stack": 0.1}], "new_bonds_angstrom": {"Ga2–O218": 1.9, "Hf184–O218": 2.31, "O218–H219": 0.96}, "largest_move_of_a_host_atom_angstrom": {"within 5 Å": 0.27, "beyond": 0.13}, "included_correction_for_periodic_images_eV": -0.01, "near_atoms_angstrom": {"O218": [0.14, 0.08, -0.58], "H219": [0.98, -0.26, -0.26], "Ga2": [-1.12, 0.18, 0.84], "As14": [0.41, 0.26, 2.79], "O209": [-1.56, 0.82, -2.23], "Hf184": [0.32, 0.49, -2.85], "O132": [2.09, 1.11, -2.03], "O153": [0.73, -1.59, -2.59], "As3": [-2.66, -1.77, 0.72], "O118": [0.11, 2.57, -2.19], "As1": [-2.58, 2.19, 0.86], "As9": [3.17, -1.73, 0.45], "Ga19": [1.96, -1.68, 2.63], "O167": [-2.15, -2.07, -2.39], "Hf214": [-1.88, 2.83, -1.79], "As7": [3.02, 2.53, 0.71], "Ga4": [-1.24, -3.74, 1.0], "Hf200": [-0.48, -3.16, -2.54], "Hf170": [1.93, 3.22, -1.89], "Ga8": [4.34, 0.43, 0.53], "Ga13": [-3.89, -1.63, 2.83]}}], "hydrogen's_vibrations_in_r²SCAN": {"charge": "0", "stretches_with_only_that_bond's_atoms_moving_per_cm": [{"bond": "O218–H219", "length_angstrom": 0.968, "with_H": {"harmonic": 3692, "anharmonic_fundamental": 3490}, "with_D": {"harmonic": 2688, "anharmonic_fundamental": 2581}}]}, "higher_forms_with_the_passivant": {"charge 0": {"r²SCAN": [{"eV_higher": 0.33, "net_spin_moment_mu_B": 0, "new_bonds_angstrom": {"Ga2–O218": 1.97, "Hf200–O218": 2.32, "O218–H219": 0.97}, "broken_bonds_angstrom": {"O125–Hf200": 3.23}}]}}, "binding_energy_in_a_second_code_eV": {"about": "r²SCAN single points on the same structures, against a free OH radical, with both cells in charge 0 and no correction for their images.", "VASP 6.6.1": 4.51, "our DFT code": 4.54}, "run_times": ["r²SCAN relaxation in our DFT code, 6 runs (216 to 217 atoms): 143 to 252 s each on 16 vCPUs (AMD EPYC).", "search of the defect's forms with the learned potential PET-MAD, 3 runs (216 to 218 atoms): 199 to 291 s each on 16 vCPUs (AMD EPYC, Intel Xeon).", "r²SCAN single point with a search for lower states in our DFT code, 4 runs (216 to 217 atoms): 188 to 282 s each on 32 vCPUs (AMD EPYC, Intel Xeon).", "r²SCAN rough single points on the proposed forms in our DFT code, 5 runs (216 to 218 atoms): 55 to 292 s each on 16 vCPUs (AMD EPYC, AMD EPYC 9755).", "r²SCAN relaxation in our DFT code, 4 runs (216 atoms): 187 to 298 s each on 32 vCPUs (AMD EPYC).", "HSE06 relaxation in our DFT code (217 atoms): 416 s on 32 vCPUs (AMD EPYC).", "HSE06 single point with a search for lower states in our DFT code, 3 runs (216 to 218 atoms): 73 to 81 s each on one H100.", "HSE06 relaxation in our DFT code, 2 runs (216 to 218 atoms): 23 to 34 s each on one H100.", "HSE06 relaxation in our DFT code, 2 runs (216 atoms): 21 to 35 s each on one H200.", "HSE06 single point with a search for lower states in our DFT code, 2 runs (216 atoms): 69 to 72 s each on one H200.", "HISS single point with a search for lower states in our DFT code, 4 runs (216 to 217 atoms): 79 to 97 s each on one H200.", "TASK single point with a search for lower states in our DFT code, 3 runs (216 atoms): 199 to 443 s each on 32 vCPUs (AMD EPYC).", "TASK single point with a search for lower states in our DFT code (217 atoms): 24 s on one H200.", "r²SCAN relaxation in our DFT code, 4 runs (218 atoms): 14 to 18 s each on one H100.", "relaxations with a learned potential, and not DFT, 2 runs (218 atoms): 3 to 6 s each on one shared H100.", "r²SCAN single point with a search for lower states in our DFT code (218 atoms): 19 s on one H100.", "HISS single point with a search for lower states in our DFT code (218 atoms): 101 s on one H100.", "r²SCAN displacements of hydrogen in our DFT code (218 atoms): 959 s on 16 vCPUs (AMD EPYC 9755)."]}